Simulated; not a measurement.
{"formula": "Pb2AcUS6", "space_group": "R3", "property": "altermagnetism and spin splitting", "method": {"name": "r²SCAN+rVV10", "program": "dft", "known_error": "Its classing of a given order agreed with a second analysis for all 137 antiferromagnets in our tests, so it is as sure as the calculated order and structure."}, "notes": ["These values belong to the calculated collinear order, which may well not be the real one, and another order would have others.", "The values leave out spin–orbit coupling.", "The remaining notes are on the crystal's structure and ground state.", "A partly filled 5f shell has several states in r²SCAN, and a calculation can end in one that is up to 0.1 eV per atom above the lowest, with another gap and another ranking of the magnetic orders.", "The moments on uranium are the spins alone, without the orbital moment, which opposes the spin and is usually as large or larger. The real moments on uranium, and their order, may be quite different, or they may vanish.", "r²SCAN puts the filled 5f levels of uranium too high and the empty ones too low, so the real gap may be much wider than r²SCAN's.", "With spin–orbit coupling a gap in r²SCAN+rVV10 is usually too narrow, so it needn't be nearer the real one than the gap without.", "r²SCAN+rVV10 can choose the wrong magnetic order, or give one to a crystal that really has none."], "structure": {"cell": {"a": 7.315, "c": 18.573}, "sites": [["Pb", "3a", 0, 0, 0], ["Pb", "3a", 0, 0, 0.4922], ["Ac", "3a", 0, 0, 0.2078], ["U", "3a", 0, 0, 0.6986], ["S", "9b", 0.0038, 0.3844, 0.437], ["S", "9b", 0.0568, 0.6708, 0.2749]], "relaxed_in": "r²SCAN+rVV10", "starting_structure": "a calculated one from the Alexandria database"}, "values": {"is_altermagnet": false, "largest_spin_moment_within_a_sphere_μB": 1.21}, "ground_state": {"method": "r²SCAN+rVV10", "program": "dft", "energy_above_hull_meV_per_atom": 95, "magnetic_order": "antiferromagnetic"}, "notes_on_the_results": {"notes": ["In the calculated order, spins are opposed in 2/3 of the U–U pairs at 7.32 Å and in 1/3 at 7.49 Å. The real crystal's pattern can be another.", "It isn't an altermagnet, since a translation takes one spin's atoms to the other's, which makes the two spins' bands the same at every k-point. None of the orders that were searched is one.", "The remaining notes are on the crystal's structure and ground state.", "The spins lie 7.3 Å or more apart and hardly couple, so they would be paramagnetic at all but the lowest temperatures."]}}